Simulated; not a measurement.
{"formula": "Ag8SeF6", "space_group": "R-3", "property": "band gap under pressure", "method": {"name": "r²SCAN, from cells of slightly less and more volume with the shape and atoms relaxed, at 0 K", "program": "dft", "known_error": "In our tests of r²SCAN on nine mostly stiff crystals without moments, the gap's dE/d ln V was on average 1.0 eV from the measured one and its dE/dP 7 meV per GPa, though a soft crystal's error per GPa can be many times that."}, "notes": ["The remaining notes are on the crystal's structure and ground state.", "r²SCAN puts Cu's and Ag's filled d levels too high, so such a compound's gap is typically 1 to 2 eV too narrow, and can close."], "caution": "Some of these results are doubtful; see the notes after them.", "values": {"gap_slope_with_pressure_meV_per_GPa": null, "gap_slope_with_log_volume_eV": null, "least_direct_gap_slope_with_log_volume_eV": null, "hydrostatic_bulk_modulus_GPa": 67.3}, "structure": {"cell": {"a": 9.432, "c": 9.549}, "sites": [["Ag", "6c", 0, 0, 0.3421], ["Ag", "18f", 0.0204, 0.2363, 0.1466], ["Se", "3a", 0, 0, 0], ["F", "18f", 0.0307, 0.2533, 0.6189]], "relaxed_in": "r²SCAN", "starting_structure": "a calculated one from the Alexandria database"}, "ground_state": {"method": "r²SCAN", "program": "dft", "energy_above_hull_meV_per_atom": 20, "band_gap_eV": 0.09, "magnetic_order": "none"}, "notes_on_the_results": {"notes": ["With 1% less and more volume (steps of 0.01 in ln V), and the shape and atoms relaxed, the pressure changes by +0.69 and −0.66 GPa, which is a bulk modulus of 67.3 GPa. Each 1% of volume changes a by 0.15% and c by 0.70%.", "The r²SCAN gap changes by −9 meV when squeezed and by +3 meV when stretched. Those make no single slope. The squeezed side alone gives a dE/d ln V of 0.85 eV and the stretched side 0.30, and neither counts as a result.", "The least direct gap changes by −6 meV when squeezed and by 0 meV when stretched. Those make no single slope. The squeezed side alone gives a dE/d ln V of 0.58 eV and the stretched side 0.01, and neither counts as a result.", "In this method a strain lowers the structure's energy, so it is mechanically unstable, and these results are for it with its symmetry kept."]}, "run_times": {"this_property": ["r²SCAN relaxation in a fixed cell, 7 runs (15 atoms, 432 k-points): from 28 s (1 step) to 81 s (4 steps) on 16 vCPUs (Intel Xeon), summing to 5.5 min.", "r²SCAN single point with band energies, 3 runs (15 atoms, bands at 178 k-points): from 18 s (196 k-points) to 46 s (250 k-points) on 16 vCPUs (Intel Xeon), summing to 1.8 min.", "Together these used 1.9 vCPU-hours."]}}